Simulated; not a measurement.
{"material": "P6₃/mmc Nd(0001) on R-3m B₁₃C₂(0001)", "family": "joints between two conductors", "design": {"substrate": "B13C2", "film": "Nd", "fit": 1}, "method": "One abrupt interface between two stoichiometric slabs in vacuum, at 0 K, with the film strained to the substrate. Indices are on the axes of each space group's standard setting. Each crystal was relaxed beforehand in r²SCAN+rVV10 in VASP. The learned potential PET-MAD ranked its faces and endings, and with D3 chose the arrangement, and but for magnetic metals and some other magnets set the film's thinning and inner displacements and each slab's far face, which DFT holds as they are. r²SCAN+rVV10 in our DFT code (PAW, 480 eV, dipole correction) relaxed up to 6 Å on each side of the interface, and the same atoms of each slab alone, for up to three pairs of endings. The values are those of the pair with the highest work of separation less the cost of its two cuts, which is the potential's less what the bare slabs gain in DFT.", "check_against_measurements": {"summary": "The works were compared with published values for 30 pairs. The 6 pairs of solid elements, whose values rest on estimated surface energies, were 0.27 J/m² off (root mean square), but the 24 of a metal on a carbide, nitride or boride, mostly measured as liquid drops and then raised by 28% (the median by which the solid metals' calculated surface energies exceed their liquids' measured surface tensions), were 1.3 J/m² too high on average, and their differences hardly beat predicting none (1.15 against 1.26 J/m²). The work functions of 41 faces, nearly all of elements, were 0.31 eV off, and 0.11 eV too low on average. Works between other compounds, and the distance, are unchecked. About a fifth of the library was added after this comparison: most of its magnets, ordered alloys and semimetals, every crystal of over 24 atoms, and those with Pr, Nd or a noble gas.", "properties": {"work of separation": {"bar": "missed, with an error in a change of 1.18 J/m², against a bar of 0.45 and 1.44 for predicting no change", "least_change_taken_as_resolved": "1.45 J/m²"}, "contact potential": {"bar": "missed, with an error in a change of 0.41 eV, against a bar of 0.30 and 0.82 for predicting no change", "least_change_taken_as_resolved": "0.45 eV"}}}, "warnings": ["The 4f electrons of Nd are held in the core, as for a trivalent atom, by pslibrary's PAW files with an added f projector that was set by agreement with VASP.", "Nothing tests how far the two crystals would react in time, or whether this interface could be grown. Other faces, endings or oxygen contents can give very different values."], "caution": "Some of these results are doubtful; see the notes after them.", "substrate": {"formula": "B13C2", "space_group": "R-3m", "lattice_lengths_A": [5.644, 5.644, 12.078], "face": "(0001)", "cells_in_the_ending": 1, "outer_planes_before_relaxing": "B, B₃ at 0.6 Å, B₃C at 1.6 Å, B₃C at 2.4 Å", "on_the_relaxed_bare_face": "each element's outermost atom lies at a depth of 0.0 Å for B and 1.0 Å for C", "bare_work_function_eV": 5.16}, "film": {"formula": "Nd", "space_group": "P6_3/mmc", "lattice_lengths_A": [3.691, 3.691, 11.843], "face": "(0001)", "cells_in_the_ending": 1, "outer_planes_before_relaxing": "Nd, Nd at 3.0 Å", "note": "The lattice lengths are the unstrained crystal's, and the bare levels the strained film's.", "bare_work_function_eV": 3.36}, "fit": "7 cells of Nd(0001) on 3 of B₁₃C₂(0001), with [5-4-10] along [1-100], in 82.8 Å² and 163 atoms; the film is strained by +0.1% and +0.1% in the plane and −0.4% along its normal", "values": {"work_of_separation_J_per_m2": 4.22, "shortest_distance_across_A": 2.5, "contact_potential_eV": -1.8}, "standard_errors": {}, "definitions": {"work_of_separation_J_per_m2": "The energy to part the interface into two relaxed slabs, with the film still strained.", "shortest_distance_across_A": "The shortest distance between an atom of the substrate and one of the film.", "contact_potential_eV": "The film's work function less the substrate's, on the bare faces that join."}, "search": ["the learned potential PET-MAD, with D3's dispersion, relaxed 48 placings of 3 pairs of endings, and has a work of separation of 4.06 J/m² for this one", "B₁₃C₂ ends, before relaxing and in one cell of its face, in B, B₃ at 0.6 Å, B₃C at 1.6 Å, B₃C at 2.4 Å", "Nd ends, before relaxing and in one cell of its face, in Nd, Nd at 3.0 Å", "the potential has no spin, and was given La in place of Nd"], "other_endings": ["in the same DFT with B₁₃C₂ ending in B₃, B at 0.6 Å, B₃ at 1.3 Å, B₃C at 2.3 Å, which ranks 0.51 J/m² behind: contact potential −1.99 eV and work of separation 3.77 J/m², with a bare work function of 5.35 eV for B₁₃C₂ and Nd–B nearest across (its joined cell's furthest atom, of B, moved 1.48 Å; less sure, for a rearranged joined cell and a slab that may have changed form)", "in the same DFT with B₁₃C₂ ending in B₃, B₃C at 1.0 Å, B₃C at 1.7 Å, B₃ at 2.7 Å, which ranks 0.57 J/m² behind: contact potential −1.62 eV and work of separation 3.66 J/m², with a bare work function of 4.99 eV for B₁₃C₂ and Nd–C nearest across (its joined cell's furthest atom, of Nd, moved 1.21 Å; less sure, for a rearranged joined cell)"], "bonding": "shortest distance across 2.50 Å (Nd–C, the film's atom first); contacts within 1.17 times their covalent radii and 0.7 Å of both atoms' shortest: Nd–C 3.6 per nm² at 2.50–2.51 Å, Nd–B 42.3 per nm² at 2.51–3.20 Å", "structure": {"cell_A": [[0.0, 9.776, 0.0], [-8.466, -4.888, 0.0], [0.0, 0.0, 35.84]], "symbols": "B B B C B B B B B B C B B B B B B B C B B B B B B C B B B B B B B C B B B B B B C B B B B B B B C B B B B B B C B B B B B B B C B B B B B B C B B B B B B B C B B B B B B C B B B B B B B C B B B B B B C B B B B B B B C B B B B B B C B B B B B B B C B B B B B B C B B B B Nd Nd Nd Nd Nd Nd Nd Nd Nd Nd Nd Nd Nd Nd Nd Nd Nd Nd Nd Nd Nd Nd Nd Nd Nd Nd Nd Nd", "substrate_atoms": 135, "positions_from_the_learned_potential_A": [[-5.64, 4.21, 7.03], [-6.46, 2.8, 7.02], [-4.83, 2.8, 7.02], [-5.64, 0.01, 7.82], [-5.64, 1.54, 7.92], [-4.15, 4.12, 7.93], [-7.13, 4.13, 7.93], [-2.82, 0.08, 8.57], [-1.48, 2.41, 8.56], [-4.17, 2.41, 8.56], [-2.82, 1.64, 8.88], [-5.64, 2.2, 9.61], [-4.73, 3.79, 9.62], [-6.56, 3.79, 9.62], [-2.82, 1.65, 10.33], [-5.64, 1.05, 10.94], [-3.73, 4.36, 10.94], [-7.55, 4.36, 10.93], [-2.82, 1.63, 11.74], [-2.82, 3.21, 12.02], [-4.19, 0.84, 12.02], [-1.45, 0.84, 12.02], [-5.64, 1.68, 12.62], [-4.28, 4.05, 12.62], [-7.01, 4.05, 12.62], [-5.64, 3.26, 12.89], [-2.81, 3.85, 13.7], [-4.72, 0.54, 13.67], [-0.9, 0.53, 13.7], [-5.64, 3.27, 14.31], [-2.78, 2.71, 15.03], [-3.67, 1.14, 14.92], [-1.87, 1.12, 15.03], [-5.64, 3.26, 15.75], [-5.68, 4.84, 16.01], [-6.99, 2.43, 16.01], [-4.25, 2.51, 16.01], [-2.85, 3.33, 16.74], [-4.27, 0.79, 16.48], [-1.36, 0.72, 16.74], [-5.58, 0.05, 17.04], [-2.9, 0.55, 17.64], [-2.0, 2.04, 17.8], [-3.72, 2.1, 17.68], [-4.55, 0.66, 18.19], [-8.47, -0.68, 7.03], [-0.81, 2.8, 7.02], [-7.65, -2.09, 7.02], [-0.0, 0.01, 7.82], [-8.47, -3.35, 7.92], [-6.97, -0.76, 7.93], [-1.49, 4.13, 7.93], [-5.65, 4.97, 8.57], [-4.3, -2.48, 8.56], [-6.99, -2.48, 8.56], [-5.64, -3.25, 8.88], [-8.47, -2.69, 9.61], [-7.55, -1.1, 9.62], [-0.92, 3.79, 9.62], [-5.64, -3.23, 10.33], [-8.47, -3.83, 10.94], [-6.56, -0.53, 10.94], [-1.91, 4.36, 10.93], [-5.64, -3.26, 11.74], [-5.64, -1.68, 12.02], [-7.01, -4.05, 12.02], [-4.28, 5.73, 12.02], [0.0, 1.68, 12.62], [-7.1, -0.84, 12.62], [-1.37, 4.05, 12.62], [0.0, 3.26, 12.89], [-5.65, -1.04, 13.7], [-7.57, -4.36, 13.7], [-3.74, 5.42, 13.67], [-8.46, -1.62, 14.34], [-5.68, -2.18, 15.03], [-6.6, -3.76, 15.03], [-4.79, 6.02, 14.92], [-8.46, -1.63, 15.81], [-0.01, 4.84, 16.15], [-1.36, 2.46, 16.15], [-7.09, -2.41, 16.15], [-5.58, -1.54, 16.74], [-7.1, 5.65, 16.74], [-4.18, 5.68, 16.48], [-8.45, 4.81, 17.04], [-5.59, 5.51, 17.68], [-4.66, 6.99, 17.64], [-6.4, -2.75, 17.8], [-8.45, 3.62, 18.19], [-2.82, -0.68, 7.03], [-3.64, -2.09, 7.02], [-2.01, 7.68, 7.02], [-2.82, 4.89, 7.82], [-2.82, 6.43, 7.92], [-1.33, -0.76, 7.93], [-4.31, -0.76, 7.93], [-0.0, 4.97, 8.57], [-7.12, 2.41, 8.56], [-1.34, 7.3, 8.56], [-8.47, 1.64, 8.88], [-2.82, 7.09, 9.61], [-1.9, -1.1, 9.62], [-3.74, -1.1, 9.62], [-8.47, 1.65, 10.33], [-2.82, 5.94, 10.94], [-0.91, 9.25, 10.94], [-4.73, -0.52, 10.93], [0.0, 6.52, 11.74], [0.0, 8.1, 12.02], [-1.37, 5.73, 12.02], [-7.1, 0.84, 12.02], [-2.82, 6.57, 12.62], [-1.45, -0.84, 12.62], [-4.19, -0.84, 12.62], [-2.82, -1.63, 12.89], [-8.46, 3.83, 13.67], [-1.92, 5.4, 13.7], [-6.55, 0.51, 13.7], [-2.82, -1.62, 14.31], [-8.46, 2.61, 14.92], [-0.92, 5.95, 15.03], [-7.55, 1.06, 15.03], [-2.82, -1.63, 15.73], [-2.79, -0.06, 16.0], [-4.19, -2.38, 15.99], [-1.48, 7.34, 15.99], [-0.0, 8.2, 16.48], [-1.51, 5.71, 16.74], [-6.98, 0.81, 16.73], [-2.89, 4.92, 17.04], [-0.05, 5.61, 17.8], [-7.61, 2.18, 17.68], [-0.89, 7.13, 17.64], [-3.93, 5.51, 18.19], [-2.8, 8.1, 28.82], [-3.21, 0.41, 26.01], [-1.12, -0.17, 23.14], [-3.17, 0.74, 20.41], [-7.64, 3.91, 28.82], [-8.05, -3.78, 26.01], [-6.4, 5.1, 22.91], [-8.37, -3.81, 19.35], [-0.38, 5.31, 28.82], [-0.8, 7.4, 26.01], [-6.85, 1.63, 22.91], [-0.6, 7.27, 20.42], [-4.01, 4.61, 28.82], [-4.42, 6.7, 26.01], [-2.36, 5.93, 23.14], [-4.69, 6.66, 20.42], [-5.22, 1.12, 28.82], [-5.63, 3.21, 26.01], [-3.64, 3.0, 22.91], [-5.64, 3.26, 19.29], [-6.43, -2.37, 28.82], [-6.84, -0.28, 26.01], [-4.92, -0.9, 23.13], [-6.62, -0.46, 19.34], [-1.59, 1.82, 28.82], [-2.0, 3.91, 26.01], [-8.44, -1.66, 22.65], [-1.93, 4.26, 19.34]], "relaxed_positions_A": [[-5.64, 4.21, 7.03], [-6.46, 2.8, 7.02], [-4.83, 2.8, 7.02], [-5.64, 0.01, 7.82], [-5.64, 1.54, 7.92], [-4.15, 4.12, 7.93], [-7.13, 4.13, 7.93], [-2.82, 0.08, 8.57], [-1.48, 2.41, 8.56], [-4.17, 2.41, 8.56], [-2.82, 1.64, 8.88], [-5.64, 2.2, 9.61], [-4.73, 3.79, 9.62], [-6.56, 3.79, 9.62], [-2.82, 1.65, 10.33], [-5.64, 1.05, 10.94], [-3.73, 4.36, 10.94], [-7.55, 4.36, 10.93], [-2.82, 1.63, 11.74], [-2.82, 3.21, 12.02], [-4.19, 0.84, 12.02], [-1.45, 0.84, 12.02], [-5.64, 1.68, 12.62], [-4.28, 4.05, 12.62], [-7.01, 4.05, 12.62], [-5.64, 3.26, 12.89], [-2.81, 3.85, 13.7], [-4.74, 0.53, 13.68], [-0.9, 0.53, 13.69], [-5.64, 3.26, 14.31], [-2.8, 2.71, 15.02], [-3.69, 1.14, 14.93], [-1.88, 1.1, 15.01], [-5.64, 3.26, 15.75], [-5.67, 4.83, 16.03], [-7.0, 2.45, 16.04], [-4.27, 2.49, 16.04], [-2.85, 3.33, 16.73], [-4.31, 0.78, 16.5], [-1.37, 0.72, 16.72], [-5.59, 0.03, 17.07], [-2.91, 0.54, 17.65], [-2.03, 2.02, 17.8], [-3.74, 2.09, 17.71], [-4.56, 0.58, 18.22], [-8.47, -0.68, 7.03], [-0.81, 2.8, 7.02], [-7.65, -2.09, 7.02], [-0.0, 0.01, 7.82], [-8.47, -3.35, 7.92], [-6.97, -0.76, 7.93], [-1.49, 4.13, 7.93], [-5.65, 4.97, 8.57], [-4.3, -2.48, 8.56], [-6.99, -2.48, 8.56], [-5.64, -3.25, 8.88], [-8.47, -2.69, 9.61], [-7.55, -1.1, 9.62], [-0.92, 3.79, 9.62], [-5.64, -3.23, 10.33], [-8.47, -3.83, 10.94], [-6.56, -0.53, 10.94], [-1.91, 4.36, 10.93], [-5.64, -3.26, 11.74], [-5.64, -1.68, 12.02], [-7.01, -4.05, 12.02], [-4.28, 5.73, 12.02], [0.0, 1.68, 12.62], [-7.1, -0.84, 12.62], [-1.37, 4.05, 12.62], [0.0, 3.26, 12.89], [-5.65, -1.04, 13.7], [-7.57, -4.36, 13.7], [-3.73, 5.41, 13.68], [-8.47, -1.63, 14.34], [-5.66, -2.18, 15.01], [-6.59, -3.78, 15.02], [-4.78, 6.02, 14.93], [-8.47, -1.63, 15.83], [-0.01, 4.84, 16.14], [-1.36, 2.45, 16.14], [-7.09, -2.41, 16.14], [-5.58, -1.54, 16.72], [-7.1, 5.64, 16.73], [-4.16, 5.66, 16.5], [-8.46, 4.83, 17.07], [-5.58, 5.49, 17.7], [-4.65, 6.99, 17.64], [-6.37, -2.77, 17.8], [-8.5, 3.66, 18.22], [-2.82, -0.68, 7.03], [-3.64, -2.09, 7.02], [-2.01, 7.68, 7.02], [-2.82, 4.89, 7.82], [-2.82, 6.43, 7.92], [-1.33, -0.76, 7.93], [-4.31, -0.76, 7.93], [-0.0, 4.97, 8.57], [-7.12, 2.41, 8.56], [-1.34, 7.3, 8.56], [-8.47, 1.64, 8.88], [-2.82, 7.09, 9.61], [-1.9, -1.1, 9.62], [-3.74, -1.1, 9.62], [-8.47, 1.65, 10.33], [-2.82, 5.94, 10.94], [-0.91, 9.25, 10.94], [-4.73, -0.52, 10.93], [0.0, 6.52, 11.74], [0.0, 8.1, 12.02], [-1.37, 5.73, 12.02], [-7.1, 0.84, 12.02], [-2.82, 6.57, 12.62], [-1.45, -0.84, 12.62], [-4.19, -0.84, 12.62], [-2.82, -1.63, 12.89], [-8.46, 3.84, 13.68], [-1.91, 5.4, 13.7], [-6.55, 0.51, 13.7], [-2.82, -1.63, 14.3], [-8.46, 2.63, 14.93], [-0.92, 5.96, 15.01], [-7.54, 1.07, 15.02], [-2.82, -1.63, 15.73], [-2.8, -0.06, 16.01], [-4.19, -2.4, 16.0], [-1.47, 7.34, 16.01], [0.01, 8.23, 16.5], [-1.51, 5.71, 16.72], [-6.98, 0.81, 16.73], [-2.87, 4.92, 17.07], [-0.06, 5.64, 17.79], [-7.6, 2.19, 17.71], [-0.9, 7.14, 17.64], [-3.87, 5.54, 18.22], [-2.73, 8.16, 28.71], [-3.15, 0.47, 25.9], [-1.14, -0.25, 23.02], [-3.16, 0.77, 20.29], [-7.57, 3.97, 28.71], [-7.99, -3.72, 25.9], [-6.19, 5.19, 23.0], [-8.32, -3.79, 19.28], [-0.31, 5.36, 28.71], [-0.73, 7.45, 25.9], [-7.06, 1.7, 22.97], [-0.57, 7.23, 20.28], [-3.94, 4.66, 28.71], [-4.36, 6.75, 25.9], [-2.43, 5.95, 23.01], [-4.73, 6.69, 20.28], [-5.15, 1.17, 28.71], [-5.57, 3.26, 25.9], [-3.61, 2.71, 23.02], [-5.64, 3.28, 19.35], [-6.36, -2.32, 28.71], [-6.78, -0.23, 25.9], [-4.86, -0.95, 23.05], [-6.67, -0.42, 19.28], [-1.52, 1.87, 28.71], [-1.94, 3.96, 25.9], [-8.45, -1.7, 22.79], [-1.93, 4.22, 19.27]], "largest_force_eV_per_A": 0.068}, "notes_on_the_results": {"warnings": ["The joined cell has rearranged, moving an atom of B in B₁₃C₂ by 1.2 Å, and another search could end elsewhere.", "Alone, the slab of B₁₃C₂ has rearranged, moving an atom of B by 1.2 Å, much as in the joined cell. Its bare levels are that slab's, and the work is measured against it."]}, "run_times": ["structure search with the learned potential PET-MAD and D3 (163 atoms): 507 s on 16 vCPUs (Intel Xeon).", "r²SCAN+rVV10 relaxation of a slab in our DFT code, 8 runs (135 to 163 atoms): 91 to 893 s each on 16 vCPUs (AMD EPYC, Intel Xeon).", "r²SCAN+rVV10 single point of a slab in our DFT code, 6 runs (135 to 163 atoms): 60 to 227 s each on 16 vCPUs (AMD EPYC, Intel Xeon).", "r²SCAN+rVV10 relaxation of a slab in our DFT code (28 atoms): 162 s on 16 vCPUs (Intel Xeon).", "r²SCAN+rVV10 single point of a slab in our DFT code (28 atoms): 120 s on 16 vCPUs (Intel Xeon)."]}